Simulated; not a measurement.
{"formula": "MgRu2O6", "space_group": "P-31m", "property": "magnetic ordering temperature, exchange couplings and magnons", "method": {"name": "r²SCAN linear response, with a classical Monte Carlo", "program": "The DFT code and UppASD 6.0.2"}, "notes": ["These values belong to the calculated collinear order, which may well not be the real one, and another order would have others.", "The spins are turned slightly, with all the electrons free to relax, and the energy is mapped on E = −Σ J e·e over pairs of unit vectors, so a positive J favours parallel spins.", "The model leaves out anisotropy, which can hold a collinear order against a small gain.", "The Curie–Weiss temperature is much rougher than an ordering temperature, and can have the wrong sign where couplings compete.", "A coupling's neighbours are the number of such pairs that an atom of its first site has, on average.", "With the same couplings, quantum spins S would have mean-field and Curie–Weiss temperatures (S + 1)/S times as large as these classical ones.", "The remaining notes are on the crystal's structure and ground state.", "r²SCAN can choose the wrong magnetic order, or give one to a crystal that really has none."], "caution": "Some of these results are doubtful; see the notes after them.", "structure": {"cell": {"a": 5.033, "c": 4.483}, "sites": [["Mg", "1a", 0, 0, 0], ["Ru", "2d", "1/3", "2/3", 0.5], ["O", "6k", 0.3513, 0, 0.2651]], "relaxed_in": "r²SCAN", "starting_structure": "a guess, made by putting other elements into another crystal's structure, and relaxing or resizing it with learned potentials"}, "values": {"neel_temperature_K": null, "mean_field_temperature_K": null, "curie_weiss_temperature_K": -448, "model_keeps_the_order": false, "magnon_bandwidth_meV": null, "mean_spins_with_what_they_induce_μB": {"Ru": 2.75}, "chief_couplings": [{"pair": "Ru–Ru", "distance_Å": 2.91, "neighbours": 3, "spins": "opposed", "J_meV": -17.0}, {"pair": "Ru–Ru", "distance_Å": 4.48, "neighbours": 2, "spins": "opposed", "J_meV": -3.6}, {"pair": "Ru–Ru", "distance_Å": 5.03, "neighbours": 6, "spins": "parallel", "J_meV": -6.6}, {"pair": "Ru–Ru", "distance_Å": 5.34, "neighbours": 6, "spins": "parallel", "J_meV": -0.7}, {"pair": "Ru–Ru", "distance_Å": 5.81, "neighbours": 3, "spins": "opposed", "J_meV": -3.2}, {"pair": "Ru–Ru", "distance_Å": 7.69, "neighbours": 6, "spins": "opposed", "J_meV": -0.7}]}, "ground_state": {"method": "r²SCAN", "program": "dft", "energy_above_hull_meV_per_atom": 50, "magnetic_order": "antiferromagnetic"}, "notes_on_the_results": {"notes": ["In this calculation it is an insulator.", "All of one atom's couplings add up to: Ru +27.6 meV. In such a sum each counts as positive where it favours this order. The model fades them out between 7 and 14 Å, and each sum is of the faded ones, though the chief couplings are given whole. In the model, parallel spins lie 72 meV per spin above this order, with the structure held.", "Cooled in UppASD, the model ends in a spiral or canted state, 1.9 meV per spin below this order. That gain is 12.1% of the cooled state's energy. In that state the Ru–Ru pairs at 2.91 Å that are opposed in this order have a mean cosine of −0.45, and the Ru–Ru pairs at 5.03 Å that are parallel in this order have a mean cosine of −0.20.", "In a classical Monte Carlo (UppASD) the cooled state orders at 27 K, against 121 K in mean field. Since that state isn't the collinear order that was calculated, neither of its temperatures is given as a value. Couplings from small turns may not hold so far from the calculated order, so they suggest only that turning some spins would lower it.", "The response is on a k-mesh of 196 points, with a smearing of 0.05 eV.", "The remaining notes are on the crystal's structure and ground state.", "The crystal lies 50 meV per atom above another structure of this formula, one from OQMD in space group P4_2/mnm.", "Without a U, the gap in r²SCAN of a compound with moments on an open d shell can be several times too narrow.", "The ground state leaves out spin–orbit coupling, which is strong on Ru, and can change or remove the moments, and with them the order and any gap."]}, "run_times": {"this_property": ["r²SCAN single point (18 atoms, 75 k-points, spin-polarised, light settings): 12 s on 4 vCPUs (AMD EPYC).", "r²SCAN single point with exchange couplings (18 atoms, 196 k-points, spin-polarised): 1.7 min on 16 vCPUs (Intel Xeon).", "UppASD, classical Heisenberg Monte Carlo temperature scan with the model's ground state (4 spins and 462 couplings per cell, supercells of some thousands of spins): 3.5 min on 2 vCPUs (Intel Xeon).", "Together these used 35 vCPU-minutes."]}}